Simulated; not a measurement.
{"formula": "Ti3Ag2", "space_group": "I4/mmm", "property": "Bader charges", "method": {"name": "r²SCAN, with Bader's analysis of the density", "program": "our DFT code", "known_error": "In our tests on over 100 crystals, our DFT code's and VASP's mean charges of an element differed by 0.01 e in the median, and by about 0.3 e at most, in perchlorates, where our DFT code's match a calculation with all the electrons."}, "notes": ["Sites are numbered by element in the order of the structure's list, and are given only where an element's atoms differ by 0.05 e or more.", "A Bader charge is not an oxidation state: in a salt it's usually smaller, and in an alloy it also counts how the atoms share the space.", "Our own script averages the atoms' charges, and gives any maximum of the density on a bond between two like atoms of a non-metal or metalloid to those atoms.", "Electrons between the atoms, as in an electride, count as an atom's unless the density has a maximum there.", "The remaining notes are on the crystal's structure and ground state.", "r²SCAN can give a metal moments that are too large, or that the real one lacks, and can choose the wrong order."], "values": {"mean_charges_e": {"Ti": 0.54, "Ag": -0.81}, "charges_of_unlike_sites_e": {"Ti1": 0.3, "Ti2": 0.66}, "mean_basin_volumes_Å3": {"Ti": 15.0, "Ag": 20.4}}, "structure": {"cell": {"a": 3.295, "c": 15.786}, "sites": [["Ti", "2a", 0, 0, 0], ["Ti", "4e", 0, 0, 0.3976], ["Ag", "4e", 0, 0, 0.1992]], "relaxed_in": "r²SCAN", "starting_structure": "a calculated one from the Alexandria database"}, "ground_state": {"method": "r²SCAN", "program": "our DFT code", "energy_above_hull_meV_per_atom": 46, "magnetic_order": "ferrimagnetic"}, "run_times": {"this_property": ["Our DFT code, r²SCAN single point with Bader charges (10 atoms, 512 k-points, spin-polarised): 3.0 min on 16 vCPUs (AMD EPYC)."]}}